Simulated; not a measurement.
{"formula": "C9H6S2", "space_group": "P-1", "property": "band gap", "method": {"name": "HSE06, without phonons or spin–orbit coupling, but for the values that name the coupling", "program": "dft", "known_error": ""}, "notes": ["Coordinates of k are in the reciprocal axes of the conventional cell."], "structure": {"cell": {"a": 7.356, "b": 7.534, "c": 8.162, "alpha": 84.16, "beta": 67.63, "gamma": 65.37}, "sites": [["C", "2i", 0.2073, 0.0368, 0.2456], ["C", "2i", 0.2239, 0.8599, 0.3204], ["C", "2i", 0.2284, 0.055, 0.0677], ["C", "2i", 0.2477, 0.2527, 0.76], ["C", "2i", 0.2602, 0.6998, 0.2207], ["C", "2i", 0.2664, 0.8947, 0.9646], ["C", "2i", 0.2787, 0.0715, 0.6914], ["C", "2i", 0.281, 0.7179, 0.0453], ["C", "2i", 0.289, 0.9086, 0.7829], ["H", "2i", 0.1768, 0.1621, 0.3232], ["H", "2i", 0.208, 0.8452, 0.4581], ["H", "2i", 0.2712, 0.5629, 0.2819], ["H", "2i", 0.2989, 0.0677, 0.553], ["H", "2i", 0.3092, 0.5961, 0.9651], ["H", "2i", 0.317, 0.7776, 0.7148], ["S", "2i", 0.2065, 0.28, 0.9807], ["S", "2i", 0.2489, 0.4436, 0.637]], "relaxed_in": "r²SCAN+rVV10", "starting_structure": "a measured one from the Crystallography Open Database"}, "values": {"band_gap_eV": 2.48, "gap_type": "direct", "valence_top_at": "zone-boundary point k = (0, 0.5, 0)", "conduction_bottom_at": "zone-boundary point k = (0, 0.5, 0)", "least_direct_gap_eV": 2.48, "band_gap_with_spin_orbit_eV": 2.48}, "ground_state": {"method": "r²SCAN+rVV10", "program": "dft", "energy_above_hull_meV_per_atom": 180, "band_gap_eV": 1.83, "magnetic_order": "none"}, "notes_on_the_results": {"notes": ["The valence bands are as high at a point near k = (0.17, 0.42, −0.13), to within 0.01 eV.", "Spin–orbit coupling doesn't change the gap in r²SCAN on this structure, and so is taken not to change HSE06's."]}, "run_times": {"this_property": ["HSE06 single point with band energies (34 atoms, 3×3×3 k-mesh, bands at 8 k-points): 28 s on 16 vCPUs (AMD EPYC).", "r²SCAN single point, 2 runs (34 atoms): 6 s (3×3×3 k-mesh) and 12 s (120 k-points) on 16 vCPUs (AMD EPYC).", "r²SCAN single point with band energies, 3 runs (34 atoms, 3×3×3 k-mesh): from 7 s (bands at 15 k-points) to 10 s (bands at 126 k-points) on 16 vCPUs (AMD EPYC), summing to 26 s.", "r²SCAN+SOC single point with band energies (34 atoms, 3×3×3 k-mesh, with a search for the band edges over many further k-points): 17 s on 16 vCPUs (AMD EPYC).", "Together these used 24 vCPU-minutes.", "Of these, the runs added for a study of the band edges with spin–orbit coupling (methods run: r²SCAN, r²SCAN+SOC) used 16 vCPU-minutes.", "A calculation may also rest on runs that weren't added for it."]}}